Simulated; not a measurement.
{"formula": "Ta5Mn", "space_group": "C2/m", "property": "relaxed structure and formation energy", "method": {"name": "r²SCAN", "program": "dft", "known_error": "On alloys and other crystals with few anions or none in our tests, it missed measured formation enthalpies by 0.05 eV per atom and volumes by 1.5% on average. Its competing phases and elements may have used any of our builds. Put on one zero, their energies agreed within 0.13 meV per atom in nine of ten, but about one magnetic run in fifty ended in another state."}, "notes": ["A learned potential took the relaxation's first steps, and DFT finished it. No distortion of lower symmetry was looked for, except any that an order of spins or orbitals brings, so the crystal may be unstable against one.", "The values with spin–orbit coupling rest on a further run, with no atom moved. All the others leave it out.", "The hull is built from a list of measured and predicted phases of these elements, in the same method. Most of those were relaxed by a learned potential and then loosely by DFT, which in a few left the potential's cell as it was.", "In our tests the cohesive energies of 22 transition metals missed by 0.4 eV per atom on average, and a compound carries its elements' errors in proportion.", "The states at the Fermi level are averaged over about 0.1 eV.", "A label such as Ta1 counts that element's sites, in the structure's order.", "The formation energy is relative to bcc Ta and antiferromagnetic δ-Mn (lower in r²SCAN than its usual form)."], "values": {"formation_energy_eV_per_atom": 0.019, "energy_above_hull_meV_per_atom": 69, "cohesive_energy_eV_per_atom": 7.15, "band_gap_eV": 0.0, "states_at_fermi_level_per_eV_per_atom": 0.91, "unenhanced_sommerfeld_coefficient_mJ_per_K2_per_mol_of_atoms": 2.15, "density_g_per_cm3": 15.82, "volume_Å3_per_atom": 16.78, "magnetic_order": "none", "formation_energy_with_spin_orbit_eV_per_atom": 0.011, "band_gap_with_spin_orbit_eV": 0.0, "states_at_fermi_level_with_spin_orbit_per_eV_per_atom": 0.93, "dimensions_of_bonding": 3, "is_polar": false, "nearest_neighbours_Å": {"Ta–Mn": 2.7, "Ta–Ta": 2.78}, "neighbours": {"Ta1": "12 Ta (8 at 2.78 to 2.82 and 4 at 3.18 to 3.30 Å) and 2 Mn at 3.25 Å", "Ta2": "2 Mn at 2.71 Å and 12 Ta at 2.82 to 3.41 Å", "Ta3": "3 Mn (2 at 2.70 and 1 at 3.35 Å) and 11 Ta at 2.78 to 3.41 Å", "Mn": "12 Ta (8 at 2.70 to 2.71 and 4 at 3.25 to 3.35 Å) and 2 Mn at 3.18 Å"}, "lowest_mixture_of_other_formulas": [{"formula": "Ta", "space_group": "P-42_1m", "share_of_atoms": 0.667, "formation_energy_eV_per_atom": -0.01, "lies_below_the_elements_reference": true, "structure_is_from": "the Materials Project"}, {"formula": "TaMn", "space_group": "Pm-3m", "share_of_atoms": 0.333, "formation_energy_eV_per_atom": -0.131, "structure_is_by_analogy": true}], "energy_above_that_mixture_meV_per_atom": 69}, "structure": {"cell": {"a": 10.3, "b": 3.18, "c": 6.495, "beta": 108.78}, "sites": [["Ta", "2a", 0, 0, 0], ["Ta", "4i", 0.3382, 0, 0.1818], ["Ta", "4i", 0.3434, 0, 0.6588], ["Mn", "2c", 0, 0, 0.5]], "relaxed_in": "r²SCAN", "before_relaxation": {"source": "a calculated one from the Alexandria database", "space_group": "C2/m", "cell": {"a": 10.333, "b": 3.199, "c": 6.514, "beta": 108.48}, "sites": [["Ta", "2a", 0, 0, 0], ["Ta", "4i", 0.3377, 0, 0.1802], ["Ta", "4i", 0.3422, 0, 0.6593], ["Mn", "2c", 0, 0, 0.5]]}}, "notes_on_the_results": {"notes": ["Another structure of this formula, one from Alexandria in space group P4/mmm, lies 16 meV per atom below the crystal. That structure has a formation energy of 0.002 eV per atom and 16.8 Å³ per atom, and is listed with 6 atoms in its primitive cell. On its own mesh of k-points, that structure's gap is zero in r²SCAN.", "This is the lowest state found from 12 collinear starts. With the two compared states relaxed and with the full k-points, the best magnetic state is antiferromagnetic, with moments of up to 2.4 μB, and lies 98 meV per Mn higher."]}, "run_times": {"relaxation_and_ground_state": ["The learned potential PET-OMat, first guess at the structure, which DFT may not use (6 atoms): 6 s on 4 vCPUs (AMD EPYC).", "r²SCAN single point, 12 runs (6 atoms): from 13 s (392 k-points, light settings) to 32 s (972 k-points) on 4 vCPUs (Intel Xeon), summing to 3.8 min.", "r²SCAN single point, 11 runs (spin-polarised): from 6 s (12 atoms, 144 k-points, light settings) to 42 s (12 atoms, 432 k-points) on 16 vCPUs, summing to 3.9 min.", "r²SCAN relaxation, 7 runs: from 11 s (6 atoms, 432 k-points, 6 steps) to 87 s (6 atoms, 972 k-points, spin-polarised, 13 steps) on 16 vCPUs, summing to 4.4 min.", "r²SCAN single point with band energies (6 atoms, 480 k-points, bands at 586 k-points): 16 s on 16 vCPUs (Intel Xeon).", "r²SCAN single point with density of states (6 atoms, 225 k-points, 1,800-point k-mesh for the density of states): 7 s on 16 vCPUs (AMD EPYC).", "r²SCAN+SOC single point with density of states (6 atoms, 225 k-points, 1,800-point k-mesh for the density of states): 17 s on 16 vCPUs (AMD EPYC).", "Together these used 2.6 vCPU-hours."]}}